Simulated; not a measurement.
{"material": "amorphous SiO₂/largely crystalline HfO₂ with an oxide layer of Bi", "family": "dipole layers between amorphous silica and largely crystalline hafnia", "design": {"dopant": "Bi", "codopant": null, "share": 50}, "added_cations_1e14_per_cm2": {"Bi": 7.26}, "method": "Learned potentials made this structure. NEP89 quenched the two films, and PET-MAD relaxed them, and then, with every mass set to 25 u, melted the middle of the stack at 5000 K, held it at 3200 K for 4.5 ps, cooled it to 1400 K in 9 ps and then to 100 K, and relaxed it. r²SCAN at 500 eV (PAW, Γ point, dipole correction) then relaxed it for up to 12 steps, towards 0.12 eV/Å. Atoms tagged 0 stayed where the potentials put them, and those tagged 2 moved as one body. The undoped stacks' and crystalline oxides' values were calculated beforehand in the DFT code, with the same PAW files. A threshold shift is the vacuum step of a blank, which is the same stack with a layer of HfO₂, less this stack's.", "check_against_measurements": "This method missed its check: for six elements, differences between mean shifts were 0.32 V off, where 0.25 was allowed and predicting no change gives 0.44. That supports a large change's direction, and not its size. The other quantities are unchecked. No measured shift was compared for Bi.", "limits": "There is no silicon channel, gate metal or fixed charge, and the layer was put at the interface by hand. The potentials have no explicit long-range electrostatics. PET-MAD's energies favour large dipoles more than r²SCAN's do, so it probably exaggerates differences between layers. The slab's free faces can set its gap. The melt's height is fixed by an assumed volume for each oxide, which the added thickness mostly repeats.", "note": "This is one small glass. Its step scatters from glass to glass by 0.6 to 1.2 V, depending on the layer, so only the mean of many is a prediction. A state's shares are as the DFT code divides it among the atoms, and another division would give other shares.", "zero_of_the_shifts": "The blank only adds HfO₂ to HfO₂, which should shift nothing, yet its vacuum step lies 0.26 ± 0.05 V from that of the stack with no layer, for an unknown cause. So the zero of these shifts is unsure by about that much, and those from the blank were mostly more negative than the measured ones.", "threshold_shift_of_all_cells_V": {"mean": -0.673, "standard_error": 0.064, "cells": 128, "mean_from_the_stack_with_no_layer": -0.408}, "r2SCAN": {"vacuum_step_hafnia_less_silica_eV": -0.998, "slab_gap_eV": 3.63, "highest_filled_state_shares": {"O": 0.79, "Si": 0.0, "Hf": 0.04, "Bi": 0.18}, "lowest_empty_state_shares": {"O": 0.43, "Si": 0.02, "Hf": 0.04, "Bi": 0.51}, "threshold_shift_V": -0.573, "largest_force_left_eV_per_angstrom": 0.114, "dopants": {"Bi": {"effective_coordination_number": 3.81, "oxygen_bond_angstrom": 2.195, "share_of_its_oxygens_on_Si": 0.17, "share_of_its_oxygens_on_Hf": 0.83}}, "Si_O_Si_bridges": 43, "oxygens_on_one_Si": 10, "O_O_bonds": 0}, "structure_from_the_learned_potentials": {"cell_angstrom": [10.5, 10.5, 30.0], "elements": "O Si Si O O Si Si O O Si O O O O O O Si Si O O O O O Si O O O O O Si O O Si Si Si O O O O O Si O Si O O Si O Si O O O O O O Si Si Si O Si O Si O O O O O Si Si Si O O O O O O O Hf O O Hf Hf O Hf O Hf O O Hf O O O Hf O O Hf O Hf O O Hf O O O O Hf O O O Hf Hf O O O Hf O Hf O Hf O O O Hf O Hf O Hf O O O Hf O O Hf O O Hf O Hf O O O Hf O O O Bi Bi Bi O O O Bi Bi O Bi O O Bi O O O O Bi O", "tags": "01110110100100100000110011110000010110001101001101000110001101001101100012212112121121211212222111121122221221122221211121122112121112212211212211111111111111111111", "positions_angstrom": [[3.617, 1.126, 7.522], [0.385, 0.509, 11.631], [8.095, 0.722, 12.046], [8.086, 0.782, 10.42], [2.63, 7.328, 5.695], [7.393, 6.566, 11.534], [3.006, 1.916, 11.638], [6.095, 4.151, 5.932], [5.505, 3.834, 12.742], [1.507, 3.139, 6.318], [9.418, 0.23, 6.149], [2.037, 8.412, 10.083], [2.141, 4.634, 6.079], [0.182, 6.115, 6.141], [6.081, 2.872, 10.307], [10.441, 2.784, 5.986], [6.279, 2.517, 6.122], [1.749, 6.162, 6.471], [7.219, 9.412, 7.001], [8.988, 1.961, 8.072], [1.839, 0.903, 12.219], [7.14, 1.913, 12.542], [2.459, 2.173, 5.421], [8.832, 9.543, 7.102], [2.766, 3.351, 12.299], [4.523, 8.069, 11.366], [8.294, 7.72, 10.735], [3.327, 10.038, 17.176], [9.32, 8.074, 6.706], [2.61, 7.685, 8.791], [4.846, 8.746, 6.462], [6.202, 2.205, 7.721], [6.778, 5.261, 6.923], [2.085, 2.834, 15.806], [9.443, 6.507, 7.077], [0.122, 1.12, 10.14], [4.55, 1.474, 11.997], [1.699, 2.822, 7.913], [9.465, 6.393, 8.709], [7.808, 2.2, 5.671], [1.184, 8.144, 11.412], [6.104, 6.218, 10.617], [3.26, 8.761, 6.238], [0.323, 6.804, 11.058], [5.09, 1.649, 5.406], [9.194, 1.832, 6.447], [2.851, 1.726, 10.037], [3.786, 7.562, 12.747], [9.324, 9.931, 8.6], [8.585, 5.416, 11.207], [3.969, 6.852, 9.104], [2.619, 8.9, 7.716], [6.53, 4.688, 8.422], [0.218, 9.401, 11.662], [5.812, 2.544, 11.868], [3.077, 2.262, 8.549], [6.088, 8.315, 7.368], [6.265, 6.781, 6.878], [9.393, 6.586, 10.307], [9.64, 1.057, 12.55], [3.602, 1.123, 5.891], [1.284, 0.94, 18.913], [8.343, 5.433, 6.578], [1.749, 6.509, 8.079], [7.58, 9.871, 12.732], [6.972, 6.971, 13.015], [5.746, 3.326, 8.799], [9.246, 0.888, 9.286], [5.171, 7.39, 10.036], [5.972, 8.356, 9.001], [3.092, 10.142, 5.388], [4.138, 3.494, 8.649], [3.572, 4.08, 19.959], [0.259, 7.944, 22.588], [0.308, 9.695, 24.543], [9.182, 1.162, 18.851], [1.674, 9.693, 23.068], [1.021, 4.308, 18.947], [9.495, 8.128, 18.462], [6.923, 2.686, 23.087], [8.144, 9.841, 18.771], [5.511, 0.941, 22.598], [7.86, 2.631, 19.187], [7.737, 2.731, 16.958], [9.514, 4.437, 24.179], [5.069, 4.362, 15.507], [8.366, 9.691, 24.608], [10.306, 4.434, 20.504], [7.832, 7.961, 15.304], [8.034, 4.436, 22.8], [4.451, 6.467, 19.905], [6.922, 6.187, 23.086], [3.109, 9.691, 24.603], [8.368, 6.19, 24.608], [1.673, 2.692, 23.066], [8.664, 10.031, 16.841], [5.687, 7.972, 20.447], [6.697, 6.155, 20.954], [6.126, 4.013, 18.628], [6.926, 9.688, 23.082], [1.439, 9.773, 20.938], [6.733, 9.727, 21.019], [5.552, 2.686, 24.559], [5.507, 4.436, 22.6], [1.672, 6.193, 23.068], [2.789, 7.943, 22.784], [9.404, 9.672, 20.45], [8.037, 7.938, 22.795], [9.513, 7.939, 24.178], [5.399, 4.604, 20.431], [9.26, 3.648, 14.55], [5.508, 7.932, 22.6], [8.367, 2.686, 24.612], [9.515, 0.94, 24.177], [5.553, 6.185, 24.559], [2.688, 9.959, 19.042], [0.257, 4.442, 22.587], [5.438, 0.75, 20.483], [1.683, 8.164, 18.92], [3.795, 1.34, 19.526], [0.31, 2.692, 24.544], [2.322, 2.724, 19.159], [6.425, 2.688, 20.859], [4.256, 4.44, 24.18], [5.552, 9.689, 24.549], [0.199, 8.054, 20.361], [1.49, 6.23, 20.861], [2.791, 0.941, 22.782], [1.312, 2.648, 20.964], [4.256, 7.939, 24.18], [6.752, 8.324, 18.82], [5.706, 10.373, 15.126], [10.452, 0.968, 20.49], [2.787, 4.445, 22.784], [0.309, 6.19, 24.545], [3.91, 4.213, 13.836], [0.262, 0.946, 22.586], [4.257, 0.939, 24.179], [4.295, 9.438, 20.178], [9.5, 6.36, 20.38], [8.04, 0.939, 22.792], [6.569, 8.866, 14.079], [3.11, 2.692, 24.595], [3.11, 6.194, 24.6], [4.575, 8.327, 13.928], [9.773, 8.281, 16.259], [2.548, 6.034, 18.98], [8.132, 6.28, 18.628], [2.205, 8.017, 12.658], [0.733, 1.977, 15.974], [2.813, 3.158, 17.227], [8.062, 5.645, 14.938], [9.099, 1.732, 15.639], [3.715, 6.001, 13.083], [5.438, 2.848, 16.857], [6.626, 0.857, 18.893], [1.89, 4.209, 14.882], [0.256, 4.5, 13.349], [9.205, 6.185, 16.697], [9.235, 2.662, 20.83], [9.859, 6.249, 13.995], [3.328, 2.115, 14.961], [3.619, 10.34, 15.129], [8.892, 4.302, 19.005]]}, "structure_after_r2SCAN": {"cell_angstrom": [10.5, 10.5, 30.0], "elements": "O Si Si O O Si Si O O Si O O O O O O Si Si O O O O O Si O O O O O Si O O Si Si Si O O O O O Si O Si O O Si O Si O O O O O O Si Si Si O Si O Si O O O O O Si Si Si O O O O O O O Hf O O Hf Hf O Hf O Hf O O Hf O O O Hf O O Hf O Hf O O Hf O O O O Hf O O O Hf Hf O O O Hf O Hf O Hf O O O Hf O Hf O Hf O O O Hf O O Hf O O Hf O Hf O O O Hf O O O Bi Bi Bi O O O Bi Bi O Bi O O Bi O O O O Bi O", "tags": "01110110100100100000110011110000010110001101001101000110001101001101100012212112121121211212222111121122221221122221211121122112121112212211212211111111111111111111", "positions_angstrom": [[3.617, 1.126, 7.522], [0.377, 0.59, 11.622], [8.091, 0.782, 12.028], [8.087, 0.816, 10.406], [2.63, 7.328, 5.695], [7.373, 6.664, 11.558], [2.995, 1.983, 11.611], [6.095, 4.151, 5.932], [5.507, 3.901, 12.696], [1.507, 3.139, 6.318], [9.418, 0.23, 6.149], [2.015, 8.435, 10.058], [2.141, 4.634, 6.079], [0.182, 6.115, 6.141], [6.079, 2.866, 10.298], [10.441, 2.784, 5.986], [6.279, 2.517, 6.122], [1.749, 6.162, 6.471], [7.219, 9.412, 7.001], [8.988, 1.961, 8.072], [1.824, 0.986, 12.219], [7.135, 1.967, 12.536], [2.459, 2.173, 5.421], [8.832, 9.543, 7.102], [2.759, 3.448, 12.179], [4.512, 8.213, 11.318], [8.254, 7.788, 10.689], [3.298, 10.494, 17.069], [9.32, 8.074, 6.706], [2.61, 7.685, 8.791], [4.846, 8.746, 6.462], [6.202, 2.205, 7.721], [6.778, 5.261, 6.923], [1.996, 3.131, 15.651], [9.443, 6.507, 7.077], [0.122, 1.168, 10.119], [4.526, 1.53, 12.021], [1.699, 2.822, 7.913], [9.465, 6.393, 8.709], [7.808, 2.2, 5.671], [1.156, 8.225, 11.389], [6.074, 6.276, 10.668], [3.26, 8.761, 6.238], [0.283, 6.889, 11.046], [5.09, 1.649, 5.406], [9.194, 1.832, 6.447], [2.863, 1.7, 10.023], [3.765, 7.707, 12.696], [9.324, 9.931, 8.6], [8.569, 5.508, 11.24], [3.969, 6.852, 9.104], [2.619, 8.9, 7.716], [6.53, 4.688, 8.422], [0.195, 9.482, 11.634], [5.799, 2.585, 11.865], [3.077, 2.262, 8.549], [6.088, 8.315, 7.368], [6.265, 6.781, 6.878], [9.356, 6.651, 10.295], [9.63, 1.127, 12.537], [3.602, 1.123, 5.891], [1.2, 1.501, 18.759], [8.343, 5.433, 6.578], [1.749, 6.509, 8.079], [7.574, 9.932, 12.704], [6.97, 7.106, 13.033], [5.746, 3.326, 8.799], [9.248, 0.894, 9.282], [5.151, 7.431, 10.044], [5.972, 8.356, 9.001], [3.092, 10.142, 5.388], [4.138, 3.494, 8.649], [3.486, 4.66, 19.79], [0.148, 8.523, 22.424], [0.196, 10.275, 24.379], [9.099, 1.694, 18.686], [1.562, 10.273, 22.904], [0.935, 4.862, 18.781], [9.399, 8.668, 18.318], [6.811, 3.266, 22.923], [8.051, 10.386, 18.625], [5.4, 1.521, 22.434], [7.786, 3.167, 19.048], [7.675, 3.192, 16.784], [9.403, 5.017, 24.015], [5.012, 4.672, 15.362], [8.255, 10.27, 24.444], [10.223, 4.981, 20.339], [7.748, 8.265, 15.353], [7.922, 5.016, 22.636], [4.367, 7.032, 19.692], [6.811, 6.767, 22.922], [2.998, 10.271, 24.438], [8.257, 6.77, 24.444], [1.562, 3.272, 22.901], [8.598, 10.508, 16.682], [5.585, 8.538, 20.283], [6.595, 6.722, 20.78], [6.036, 4.5, 18.458], [6.814, 10.268, 22.918], [1.344, 10.34, 20.776], [6.641, 10.295, 20.852], [5.441, 3.266, 24.395], [5.396, 5.016, 22.436], [1.561, 6.773, 22.904], [2.677, 8.523, 22.62], [9.312, 10.218, 20.296], [7.926, 8.518, 22.631], [9.401, 8.519, 24.014], [5.315, 5.16, 20.259], [9.232, 3.996, 14.394], [5.397, 8.512, 22.436], [8.256, 3.266, 24.448], [9.403, 1.52, 24.013], [5.442, 6.765, 24.395], [2.597, 10.521, 18.92], [0.146, 5.022, 22.423], [5.346, 1.311, 20.335], [1.588, 8.726, 18.766], [3.712, 1.896, 19.367], [0.198, 3.272, 24.38], [2.245, 3.279, 19.012], [6.34, 3.254, 20.711], [4.144, 5.02, 24.016], [5.441, 10.269, 24.385], [0.104, 8.602, 20.205], [1.399, 6.8, 20.685], [2.68, 1.521, 22.618], [1.214, 3.224, 20.798], [4.144, 8.519, 24.016], [6.651, 8.889, 18.659], [5.649, 10.618, 14.977], [10.364, 1.516, 20.328], [2.676, 5.025, 22.62], [0.197, 6.77, 24.381], [3.888, 4.376, 13.711], [0.15, 1.526, 22.422], [4.146, 1.519, 24.015], [4.194, 10.007, 20.063], [9.396, 6.915, 20.222], [7.928, 1.519, 22.628], [6.487, 9.038, 14.061], [2.999, 3.272, 24.431], [2.999, 6.773, 24.436], [4.508, 8.461, 13.906], [9.716, 8.698, 16.153], [2.453, 6.596, 18.799], [8.037, 6.826, 18.477], [2.175, 8.131, 12.633], [0.647, 2.269, 15.777], [2.687, 3.547, 17.058], [8.107, 5.912, 14.979], [8.989, 2.079, 15.479], [3.723, 6.132, 12.903], [5.395, 3.227, 16.771], [6.536, 1.406, 18.74], [1.863, 4.481, 14.694], [0.211, 4.852, 13.207], [9.301, 6.603, 16.67], [9.146, 3.204, 20.674], [9.839, 6.578, 13.942], [3.269, 2.376, 14.866], [3.564, 10.633, 15.02], [8.776, 4.857, 18.875]]}, "run_times": ["melt and quench of 2 cells with the learned potential PET-MAD, 64 runs (164 atoms): 2,056 to 6,137 s each on 4 vCPUs (AMD EPYC, Intel Xeon).", "r²SCAN relaxation, 128 runs (164 atoms): 102 to 1,683 s each on 16 vCPUs (AMD EPYC, Intel Xeon).", "HSE06 single point, 4 runs (164 atoms): 392 to 1,036 s each on 16 vCPUs (AMD EPYC, Intel Xeon)."]}